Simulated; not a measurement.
{"formula": "PdSbF6", "space_group": "Fm-3m", "property": "relaxed structure and formation energy", "method": {"name": "r²SCAN", "program": "dft", "known_error": "On oxides and halides in our tests, it missed measured formation enthalpies by 0.07 eV per atom and volumes by 1% on average. Its competing phases and elements may have used any of our builds. Put on one zero, their energies agreed within 0.13 meV per atom in nine of ten, but about one magnetic run in fifty ended in another state."}, "notes": ["A learned potential took the relaxation's first steps, and DFT finished it. No distortion of lower symmetry was looked for, except any that an order of spins or orbitals brings, so the crystal may be unstable against one.", "The values with spin–orbit coupling rest on a further run, with no atom moved and the spins started along c. All the others leave it out.", "The hull is built from a list of measured and predicted phases of these elements, in the same method. Most of those were relaxed by a learned potential and then loosely by DFT, which in a few left the potential's cell as it was.", "In our tests the cohesive energies of 22 transition metals missed by 0.4 eV per atom on average, and a compound carries its elements' errors in proportion.", "The states at the Fermi level are averaged over about 0.1 eV.", "The formation energy is relative to fcc Pd (ferromagnetic in r²SCAN, unlike the real metal; the moments lower that metal by about 10 meV per Pd atom), rhombohedral Sb and F₂ molecules.", "Our list of phases has no other structure of this formula, so none was compared.", "Without a U, r²SCAN can turn an insulating oxide or halide with moments into a metal.", "r²SCAN can give a metal moments that are too large, or that the real one lacks, and can choose the wrong order."], "structure": {"cell": {"a": 8.4}, "sites": [["Pd", "4a", 0, 0, 0], ["Sb", "4b", 0.5, 0.5, 0.5], ["F", "24e", 0.2678, 0, 0]], "relaxed_in": "r²SCAN", "before_relaxation": {"source": "a calculated one from the Alexandria database", "space_group": "Fm-3m", "cell": {"a": 8.466}, "sites": [["Pd", "4a", 0, 0, 0], ["Sb", "4b", 0.5, 0.5, 0.5], ["F", "24e", 0.2655, 0, 0]]}}, "values": {"formation_energy_eV_per_atom": -2.017, "energy_above_hull_meV_per_atom": 96, "cohesive_energy_eV_per_atom": 3.51, "band_gap_eV": 0.0, "states_at_fermi_level_per_eV_per_atom": 0.14, "unenhanced_sommerfeld_coefficient_mJ_per_K2_per_mol_of_atoms": 0.32, "density_g_per_cm3": 3.83, "volume_Å3_per_atom": 18.52, "magnetic_order": "ferromagnetic", "kind_of_order_is_decided_in_this_method": true, "net_moment_μB_per_formula_unit": 1.05, "formation_energy_with_spin_orbit_eV_per_atom": -2.011, "band_gap_with_spin_orbit_eV": 0.0, "states_at_fermi_level_with_spin_orbit_per_eV_per_atom": 0.13, "dimensions_of_bonding": 3, "is_polar": false, "nearest_neighbours_Å": {"Sb–F": 1.95, "Pd–F": 2.25}, "neighbours": {"Pd": "6 F at 2.25 Å [PdF₆ octahedron]", "Sb": "6 F at 1.95 Å [SbF₆ octahedron]", "F": "1 Sb at 1.95 Å and 1 Pd at 2.25 Å (Sb–F–Pd 180°)"}, "lowest_mixture_of_other_formulas": [{"formula": "PdSb2F12", "space_group": "R-3", "share_of_atoms": 0.938, "formation_energy_eV_per_atom": -2.254, "structure_is_from": "our own calculations"}, {"formula": "Pd", "share_of_atoms": 0.062}], "energy_above_that_mixture_meV_per_atom": 96}, "notes_on_the_results": {"notes": ["Through its 6 F, Pd shares corners with 6 Sb. Through its 6 F, Sb shares corners with 6 Pd.", "The relaxed crystal is itself among the listed phases, one from Alexandria.", "It has no gap, as the valence and conduction bands overlap, by at least 0.47 eV.", "With spin–orbit coupling it has no gap, as the valence and conduction bands, of both spins together, overlap by at least 0.44 eV. Without it there is none, as they overlap by at least 0.47 eV. The two overlaps come from different k-points, so a change in them needn't all be the coupling's."]}, "run_times": {"relaxation_and_ground_state": ["The learned potential PET-MAD, first guess at the structure, which DFT may not use (8 atoms): 12 s on 4 vCPUs (AMD EPYC).", "r²SCAN single point, 7 runs: from 5 s (8 atoms, 6×6×6 k-mesh, light settings) to 16 s (16 atoms, 108 k-points, spin-polarised, light settings) on 4 vCPUs (AMD EPYC), summing to 65 s.", "r²SCAN single point, 3 runs (spin-polarised): from 12 s (32 atoms, 64 k-points, light settings) to 23 s (32 atoms, 169 k-points) on 16 vCPUs (AMD EPYC), summing to 47 s.", "r²SCAN relaxation, 3 runs (spin-polarised): from 8 s (8 atoms, 7×7×7 k-mesh, 5 steps) to 23 s (32 atoms, 100 k-points, 5 steps) on 16 vCPUs (AMD EPYC), summing to 44 s.", "r²SCAN single point with band energies, 2 runs (8 atoms, 9×9×9 k-mesh, spin-polarised): 7 s (bands at 68 k-points) and 8 s (bands at 178 k-points) on 16 vCPUs (AMD EPYC).", "r²SCAN single point with band energies, 3 runs (8 atoms, 9×9×9 k-mesh, spin-polarised): from 11 s (bands at 7 k-points) to 12 s (bands at 15 k-points) on 4 vCPUs (AMD EPYC), summing to 34 s.", "r²SCAN single point with density of states (8 atoms, 5×5×5 k-mesh, 10×10×10 k-mesh for the density of states, spin-polarised): 13 s on 4 vCPUs (AMD EPYC).", "r²SCAN+SOC single point with density of states (8 atoms, 5×5×5 k-mesh, 10×10×10 k-mesh for the density of states): 24 s on 16 vCPUs (AMD EPYC).", "r²SCAN+SOC single point with band energies (8 atoms, 5×5×5 k-mesh, bands at 18 k-points): 32 s on 4 vCPUs (AMD EPYC).", "Together these used 45 vCPU-minutes."]}}